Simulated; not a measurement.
{"formula": "NiTi2O5", "space_group": "Cmcm", "property": "magnetic ordering temperature, exchange couplings and magnons", "method": {"name": "r²SCAN+U (U = 2.4 eV on Ni and 1.4 eV on Ti) fit to collinear orders' energies, with a classical Monte Carlo", "program": "The DFT code and UppASD 6.0.2", "known_error": "On oxides and fluorides with a U it was mostly too low, and came within a quarter of the measured ordering temperature for 7 of 9 in our first test but only 1 of 11 in a second, where it gave 0.1 to 2 times the measured one, and it was far too high for a ferromagnetic iodide."}, "notes": ["The couplings are from the energies of collinear orders, with the relaxed crystal held. 14 runs were made, in cells of up to 32 atoms. The k-meshes have 24 to 48 points.", "The magnons are from linear spin-wave theory without anisotropy.", "The Curie–Weiss temperature is much rougher than an ordering temperature, and can have the wrong sign where couplings compete.", "A coupling's neighbours are the number of such pairs that an atom of its first site has, on average.", "With the same couplings, quantum spins S would have mean-field and Curie–Weiss temperatures (S + 1)/S times as large as these classical ones.", "With a U the couplings and magnons may still be too strong. Classical spins order too low, which can hide that in the temperature.", "The remaining notes are on the crystal's structure and ground state.", "In our tests on oxides of divalent Mn or Ni, the gap in r²SCAN with a U was mostly too narrow, by up to 1.8 eV.", "r²SCAN+U can choose the wrong magnetic order, or give one to a crystal that really has none."], "caution": "Some of these results are doubtful; see the notes after them.", "values": {"neel_temperature_K": 11, "mean_field_temperature_K": 24, "curie_weiss_temperature_K": 7.6, "model_keeps_the_order": true, "magnon_bandwidth_meV": 10, "fastest_magnon_speed_km_per_s": 1.7, "slowest_magnon_speed_km_per_s": 0.13, "mean_spins_with_what_they_induce_μB": {"Ni": 2.0}, "chief_couplings": [{"pair": "Ni–Ni", "distance_Å": 3.79, "neighbours": 2, "spins": "parallel", "J_meV": 1.96}, {"pair": "Ni–Ni", "distance_Å": 5.17, "neighbours": 4, "spins": "parallel", "J_meV": 0.04}, {"pair": "Ni–Ni", "distance_Å": 5.44, "neighbours": 4, "spins": "opposed", "J_meV": 0.03}, {"pair": "Ni–Ni", "distance_Å": 6.22, "neighbours": 2, "spins": "opposed", "J_meV": -1.1}, {"pair": "Ni–Ni", "distance_Å": 7.29, "neighbours": 4, "spins": "opposed", "J_meV": -0.01}]}, "structure": {"cell": {"a": 3.789, "b": 9.612, "c": 9.963}, "sites": [["Ni", "4c", 0, 0.1941, 0.25], ["Ti", "8f", 0, 0.1354, 0.5678], ["O", "4c", 0, 0.7758, 0.25], ["O", "8f", 0, 0.0468, 0.1128], ["O", "8f", 0, 0.3153, 0.0624]], "relaxed_in": "r²SCAN+U (U = 2.4 eV on Ni and 1.4 eV on Ti)", "starting_structure": "a calculated one from the Open Quantum Materials Database"}, "ground_state": {"method": "r²SCAN+U", "program": "dft", "energy_above_hull_meV_per_atom": 34, "magnetic_order": "antiferromagnetic"}, "notes_on_the_results": {"notes": ["They are fitted to E = −Σ J e·e over pairs of unit vectors, so a positive J favours parallel spins. There are 5 couplings, out to 7.3 Å, which take in those of longer bonds. The fit misses the energies by 0.00 meV per spin, where those energies span 6.1 meV per spin.", "All of one atom's couplings add up to: Ni +6.19 meV. In such a sum each counts as positive where it favours this order. In the model, parallel spins lie 2.1 meV per spin above this order, with the structure held.", "In the model this order is stable against every small turn, so no spiral, canting or other order lies lower.", "Its layers or chains are hardly coupled, or their couplings cancel, and a lone layer or chain of such spins never quite orders. So the Monte Carlo's figure is only an estimate: the temperature at which the order spreads across the finite sample that was simulated, or across one of its layers. Whether and where the real crystal orders would depend on its anisotropy and on quantum fluctuations, which are left out."]}, "run_times": {"this_property": ["r²SCAN+U single point, 7 runs (spin-polarised): from 20 s (16 atoms, 48 k-points) to 43 s (32 atoms, 24 k-points) on 4 vCPUs (AMD EPYC), summing to 3.5 min.", "r²SCAN+U single point, 7 runs (32 atoms, spin-polarised): from 9 s (24 k-points) to 20 s (36 k-points) on 16 vCPUs (AMD EPYC), summing to 1.9 min.", "UppASD, classical Heisenberg Monte Carlo temperature scan with the model's ground state and spin waves (2 spins and 16 couplings per cell, supercells of some thousands of spins): 17 s on 16 vCPUs (Intel Xeon).", "Together these used 48 vCPU-minutes."]}}